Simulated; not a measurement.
{"formula": "K2AgAuH6", "space_group": "I4/mmm", "property": "relaxed structure and formation energy", "method": {"name": "r²SCAN", "program": "dft", "known_error": "On compounds other than oxides and halides in our tests, it missed measured formation enthalpies by 0.06 eV per atom and volumes by 1.6% on average. Its competing phases and elements may have used any of our builds. Put on one zero, their energies agreed within 0.13 meV per atom in nine of ten, but about one magnetic run in fifty ended in another state."}, "notes": ["A learned potential took the relaxation's first steps, and DFT finished it. No distortion of lower symmetry was looked for, except any that an order of spins or orbitals brings, so the crystal may be unstable against one.", "The values with spin–orbit coupling rest on a further run, with no atom moved. All the others leave it out.", "The hull is built from a list of measured and predicted phases of these elements, in the same method. Most of those were relaxed by a learned potential and then loosely by DFT, which in a few left the potential's cell as it was.", "In our tests the cohesive energies of 22 transition metals missed by 0.4 eV per atom on average, and a compound carries its elements' errors in proportion.", "The formation energy leaves out zero-point energy, which matters with so much hydrogen.", "A label such as H1 counts that element's sites, in the structure's order.", "The formation energy is relative to bcc K, fcc Ag, fcc Au and H₂ molecules.", "Our list of phases has no other structure of this formula, so none was compared.", "The gap in r²SCAN is typically 20 to 30% too narrow, by our tests."], "values": {"formation_energy_eV_per_atom": -0.168, "energy_above_hull_meV_per_atom": 17, "cohesive_energy_eV_per_atom": 2.37, "band_gap_eV": 1.71, "gap_is_direct": false, "least_direct_gap_eV": 1.76, "density_g_per_cm3": 4.51, "volume_Å3_per_atom": 14.31, "magnetic_order": "none", "formation_energy_with_spin_orbit_eV_per_atom": -0.177, "band_gap_with_spin_orbit_eV": 1.74, "least_direct_gap_with_spin_orbit_eV": 1.78, "dimensions_of_bonding": 3, "is_polar": false, "nearest_neighbours_Å": {"Au–H": 1.66, "Ag–H": 1.71, "K–H": 2.89}, "neighbours": {"K": "12 H (4 at 2.89 and 8 at 3.01 Å) [distorted KH₁₂ cuboctahedron]", "Ag": "6 H (2 at 1.71 and 4 at 2.37 Å)", "Au": "4 H at 1.66 Å [AuH₄ square]", "H1": "1 Ag at 1.71 Å and 4 K at 2.89 Å", "H2": "1 Au at 1.66 Å, 1 Ag at 2.37 Å and 4 K at 3.01 Å"}, "shortest_distances_of_other_pairs_Å": {"K–Ag": 3.6, "K–Au": 3.6}, "lowest_mixture_of_other_formulas": [{"formula": "KAuH2", "space_group": "P4/mbm", "share_of_atoms": 0.4, "formation_energy_eV_per_atom": -0.306, "structure_is_from": "our own calculations"}, {"formula": "K2AgH3", "space_group": "Cmce", "share_of_atoms": 0.3, "formation_energy_eV_per_atom": -0.209, "structure_is_by_analogy": true}, {"formula": "H2", "share_of_atoms": 0.25}, {"formula": "Ag", "share_of_atoms": 0.05}], "energy_above_that_mixture_meV_per_atom": 17}, "structure": {"cell": {"a": 5.699, "c": 8.814}, "sites": [["K", "4d", 0, 0.5, 0.25], ["Ag", "2a", 0, 0, 0], ["Au", "2b", 0, 0, 0.5], ["H", "4e", 0, 0, 0.1944], ["H", "8h", 0.2945, 0.2945, 0]], "relaxed_in": "r²SCAN", "before_relaxation": {"source": "a calculated one, made by putting other elements into a structure from the Materials Project or the Crystallography Open Database and relaxing it with the learned potential PET-OMat", "space_group": "I4/mmm", "cell": {"a": 5.785, "c": 8.875}, "sites": [["K", "4d", 0, 0.5, 0.25], ["Ag", "2a", 0, 0, 0], ["Au", "2b", 0, 0, 0.5], ["H", "4e", 0, 0, 0.1937], ["H", "8h", 0.2964, 0.2964, 0]]}}, "notes_on_the_results": {"notes": ["Through its 6 H, Ag shares corners with 4 Au. Through its 4 H, Au shares corners with 4 Ag. That count leaves out K.", "No moments survive from a start with parallel spins.", "The band gap is indirect, from a point near k = (0.4, 0, 0) to a point near k = (0.49, 0, 0). At their nearest, the two edges' k-points lie 0.10 Å⁻¹ apart. The least direct gap lies at a point near k = (0.45, 0, 0). Here k is in the reciprocal axes of the conventional cell."]}, "run_times": {"relaxation_and_ground_state": ["r²SCAN single point, 3 runs (10 atoms): from 4 s (75 k-points) to 7 s (7×7×7 k-mesh) on 4 vCPUs (AMD EPYC), summing to 18 s.", "r²SCAN relaxation (10 atoms, 75 k-points, 6 steps): 7 s on 4 vCPUs (AMD EPYC).", "r²SCAN single point with band energies, 3 runs (10 atoms, 75 k-points): from 6 s (bands at 29 k-points) to 7 s (bands at 64 k-points) on 4 vCPUs (AMD EPYC), summing to 19 s.", "r²SCAN+SOC single point with band energies (10 atoms, 75 k-points, bands at 13 k-points): 10 s on 4 vCPUs (AMD EPYC).", "Together these used 3.6 vCPU-minutes."]}}